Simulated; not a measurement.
{"formula": "NbCo5", "space_group": "Cmmm", "property": "relaxed structure and formation energy", "method": {"name": "r²SCAN", "program": "dft", "known_error": "On magnetic metals in our tests, it missed measured formation enthalpies by 0.08 eV per atom and volumes by 2% on average. Its competing phases and elements may have used any of our builds. Put on one zero, their energies agreed within 0.13 meV per atom in nine of ten, but about one magnetic run in fifty ended in another state."}, "notes": ["A learned potential took the relaxation's first steps, and DFT finished it. No distortion of lower symmetry was looked for, except any that an order of spins or orbitals brings, so the crystal may be unstable against one.", "The hull is built from a list of measured and predicted phases of these elements, in the same method. Most of those were relaxed by a learned potential and then loosely by DFT, which in a few left the potential's cell as it was.", "In our tests the cohesive energies of 22 transition metals missed by 0.4 eV per atom on average, and a compound carries its elements' errors in proportion.", "The states at the Fermi level are averaged over about 0.1 eV.", "A label such as Co1 counts that element's sites, in the structure's order.", "The formation energy is relative to bcc Nb and ferromagnetic fcc Co (lower in r²SCAN than its usual form).", "Our list of phases has no other structure of this formula, so none was compared.", "r²SCAN puts the magnetic metals Cr, Fe and Co too low in energy beside many of their compounds, so one that has been made can seem unstable, most of all where that element is among its competing phases. In our tests, the formation energies of CoSb, Co₂P, Zr₂Co, HfCo₂, FeGe, FeSi and Cr₃Si lay about 0.1 to 0.2 eV per atom above measured ones, but those of Pt's alloys with Cr or Fe (CrPt₃, FePt, FePt₃ and Fe₃Pt) lay about as far below.", "r²SCAN can give a metal moments that are too large, or that the real one lacks, and can choose the wrong order."], "structure": {"cell": {"a": 3.564, "b": 11.013, "c": 3.577}, "sites": [["Nb", "2a", 0, 0, 0], ["Co", "2c", 0.5, 0, 0.5], ["Co", "4i", 0, 0.3244, 0], ["Co", "4j", 0, 0.1749, 0.5]], "relaxed_in": "r²SCAN", "before_relaxation": {"source": "a calculated one from the Alexandria database", "space_group": "Cmmm", "cell": {"a": 3.607, "b": 10.918, "c": 3.604}, "sites": [["Nb", "2a", 0, 0, 0], ["Co", "2c", 0.5, 0, 0.5], ["Co", "4i", 0, 0.3254, 0], ["Co", "4j", 0, 0.1754, 0.5]]}}, "values": {"formation_energy_eV_per_atom": 0.035, "energy_above_hull_meV_per_atom": 77, "cohesive_energy_eV_per_atom": 4.98, "band_gap_eV": 0.0, "states_at_fermi_level_per_eV_per_atom": 0.6, "unenhanced_sommerfeld_coefficient_mJ_per_K2_per_mol_of_atoms": 1.41, "density_g_per_cm3": 9.17, "volume_Å3_per_atom": 11.7, "magnetic_order": "ferromagnetic", "kind_of_order_is_decided_in_this_method": true, "net_moment_μB_per_formula_unit": 6.48, "dimensions_of_bonding": 3, "is_polar": false, "nearest_neighbours_Å": {"Co–Co": 2.42, "Nb–Co": 2.52}, "neighbours": {"Nb": "12 Co (4 at 2.52 and 8 at 2.63 Å) [cuboctahedron]", "Co1": "4 Nb at 2.52 Å and 8 Co (4 at 2.62 and 4 at 2.63 Å) [cuboctahedron]", "Co2": "10 Co at 2.42 to 2.63 Å and 2 Nb at 2.63 Å [cuboctahedron]", "Co3": "10 Co (4 at 2.43, 4 at 2.52 and 2 at 2.62 Å) and 2 Nb at 2.63 Å [cuboctahedron]"}, "shortest_distances_of_other_pairs_Å": {"Nb–Nb": 3.56}, "lowest_mixture_of_other_formulas": [{"formula": "Co", "share_of_atoms": 0.667}, {"formula": "NbCo", "space_group": "Pm-3m", "share_of_atoms": 0.333, "formation_energy_eV_per_atom": -0.127, "structure_is_from": "the Materials Project"}], "energy_above_that_mixture_meV_per_atom": 77}, "run_times": {"relaxation_and_ground_state": ["The learned potential PET-OMat, first guess at the structure, which DFT may not use (6 atoms): 5 s on 4 vCPUs (AMD EPYC).", "r²SCAN single point, 2 runs (6 atoms, spin-polarised): 28 s (160 k-points) and 54 s (648 k-points, light settings) on 4 vCPUs (Intel Xeon).", "r²SCAN relaxation, 4 runs (spin-polarised): from 6 s (6 atoms, 576 k-points, 6 steps) to 34 s (12 atoms, 256 k-points, 8 steps) on 16 vCPUs, summing to 75 s.", "r²SCAN single point, 10 runs (6 atoms): from 11 s (648 k-points, light settings) to 84 s (648 k-points, spin-polarised, light settings) on 4 vCPUs (Intel Xeon), summing to 5.0 min.", "r²SCAN single point, 22 runs (12 atoms, spin-polarised): from 6 s (324 k-points, light settings) to 42 s (378 k-points, light settings) on 16 vCPUs, summing to 6.5 min.", "r²SCAN single point with band energies (6 atoms, 1,344 k-points, bands at 485 k-points, spin-polarised): 16 s on 16 vCPUs (Intel Xeon).", "Together these used 2.6 vCPU-hours."]}}